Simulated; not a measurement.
{"formula": "K2Cu3MgF12", "space_group": "R-3m", "property": "relaxed structure and formation energy", "method": {"name": "r²SCAN", "program": "dft", "known_error": "On oxides and halides in our tests, it missed measured formation enthalpies by 0.07 eV per atom and volumes by 1% on average. Its competing phases and elements may have used any of our builds. Put on one zero, their energies agreed within 0.13 meV per atom in nine of ten, but about one magnetic run in fifty ended in another state."}, "notes": ["A learned potential took the relaxation's first steps, and DFT finished it. No distortion of lower symmetry was looked for, except any that an order of spins or orbitals brings, so the crystal may be unstable against one.", "The hull is built from a list of measured and predicted phases of these elements, in the same method. Most of those were relaxed by a learned potential and then loosely by DFT, which in a few left the potential's cell as it was.", "In our tests the cohesive energies of 22 transition metals missed by 0.4 eV per atom on average, and a compound carries its elements' errors in proportion.", "The states at the Fermi level are averaged over about 0.1 eV.", "A label such as F1 counts that element's sites, in the structure's order.", "The formation energy is relative to bcc K, fcc Cu, hcp Mg and F₂ molecules.", "Our list of phases has no other structure of this formula, so none was compared.", "Without a U, r²SCAN can turn an insulating oxide or halide with moments into a metal.", "r²SCAN can give a metal moments that are too large, or that the real one lacks, and can choose the wrong order."], "caution": "Some of these results are doubtful; see the notes after them.", "values": {"formation_energy_eV_per_atom": -2.415, "energy_above_hull_meV_per_atom": 7, "cohesive_energy_eV_per_atom": 3.84, "band_gap_eV": 0.0, "states_at_fermi_level_per_eV_per_atom": 0.24, "unenhanced_sommerfeld_coefficient_mJ_per_K2_per_mol_of_atoms": 0.57, "density_g_per_cm3": 3.37, "volume_Å3_per_atom": 14.28, "magnetic_order": "ferrimagnetic", "kind_of_order_is_decided_in_this_method": false, "net_moment_μB_per_formula_unit": 1.52, "dimensions_of_bonding": 3, "is_polar": false, "nearest_neighbours_Å": {"Cu–F": 1.87, "Mg–F": 1.97, "K–F": 2.83}, "neighbours": {"K": "9 F (3 at 2.83, 3 at 3.20 and 3 at 3.33 Å) [6 more F at 3.70 Å]", "Cu": "6 F (2 at 1.87 and 4 at 1.93 Å) [CuF₆ octahedron, angles 87 to 93°]", "Mg": "6 F at 1.97 Å [MgF₆ octahedron, angles 85 to 95°]", "F1": "2 Cu at 1.93 Å (138° apart) and 2 K at 3.20 and 3.33 Å", "F2": "1 Cu at 1.87 Å, 1 Mg at 1.97 Å and 1 K at 2.83 Å"}, "shortest_distances_of_other_pairs_Å": {"Cu–Mg": 3.53, "Cu–Cu": 3.61, "K–Cu": 3.8}, "lowest_mixture_of_other_formulas": [{"formula": "K3Cu5F15", "space_group": "P4/mbm", "share_of_atoms": 0.426, "formation_energy_eV_per_atom": -2.174, "structure_is_by_analogy": true}, {"formula": "KCuF4", "space_group": "Cmcm", "share_of_atoms": 0.333, "formation_energy_eV_per_atom": -2.201, "structure_is_from": "our own calculations"}, {"formula": "MgF2", "space_group": "P4_2/mnm", "share_of_atoms": 0.167, "formation_energy_eV_per_atom": -3.835, "structure_is_from": "the Materials Project"}, {"formula": "CuF3", "space_group": "R-3c", "share_of_atoms": 0.074, "formation_energy_eV_per_atom": -1.662, "structure_is_from": "our own calculations"}], "energy_above_that_mixture_meV_per_atom": 7}, "structure": {"cell": {"a": 7.21, "c": 17.13}, "sites": [["K", "6c", 0, 0, 0.352], ["Cu", "9d", 0.5, 0, 0.5], ["Mg", "3a", 0, 0, 0], ["F", "18h", 0.1281, 0.8719, 0.1903], ["F", "18h", 0.1341, 0.8659, 0.9398]], "relaxed_in": "r²SCAN", "before_relaxation": {"source": "a calculated one from the Alexandria database", "space_group": "R-3m", "cell": {"a": 7.275, "c": 17.415}, "sites": [["K", "6c", 0, 0, 0.3663], ["Cu", "9d", 0.5, 0, 0.5], ["Mg", "3a", 0, 0, 0], ["F", "18h", 0.1325, 0.8675, 0.1911], ["F", "18h", 0.135, 0.865, 0.9405]]}}, "notes_on_the_results": {"notes": ["Through its 6 F, Cu shares corners with 4 Cu (Cu–F–Cu 138°) and 2 Mg. Through its 6 F, Mg shares corners with 6 Cu. That count leaves out K.", "The magnetic order is undecided, since the lowest states are too close to rank with confidence.", "In its magnetic order, a distortion strains the crystal by up to 1.0% and shifts atoms by up to 0.05 Å, which is averaged out in the structure that is given. Before that averaging, 2/3 of Cu has 6 F (2 at 1.87, 2 at 1.90 and 2 at 1.95 Å) and 1/3 has 6 F (2 at 1.86 and 4 at 1.93 Å).", "Its Fermi level lies about 0.4 eV above a gap of about 0.7 eV, with 1 electron between them for every 18 atoms."]}, "run_times": {"relaxation_and_ground_state": ["The learned potential PET-MAD, first guess at the structure, which DFT may not use (18 atoms): 20 s on 4 vCPUs (Intel Xeon).", "r²SCAN single point, 3 runs (18 atoms): from 5 s (4×4×4 k-mesh, light settings) to 17 s (50 k-points, spin-polarised) on 4 vCPUs, summing to 30 s.", "r²SCAN single point, 11 runs (spin-polarised): from 5 s (18 atoms, 4×4×4 k-mesh, light settings) to 1.8 min (36 atoms, 242 k-points) on 16 vCPUs, summing to 5.2 min.", "r²SCAN relaxation, 3 runs (spin-polarised): from 15 s (18 atoms, 175 k-points, 8 steps) to 56 s (18 atoms, 175 k-points, 6 steps) on 16 vCPUs, summing to 1.8 min.", "r²SCAN single point with band energies, 3 runs (18 atoms, 484 k-points, spin-polarised): from 43 s (bands at 258 k-points) to 56 s (bands at 25 k-points) on 16 vCPUs, summing to 2.4 min.", "Together these used 2.6 vCPU-hours."]}}